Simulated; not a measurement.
{"formula": "Y2FeCoAl4", "space_group": "Amm2", "property": "altermagnetism and spin splitting", "method": {"name": "r²SCAN", "program": "dft", "known_error": "Its classing of a given order agreed with a second analysis for all 137 antiferromagnets in our tests, so it is as sure as the calculated order and structure."}, "notes": ["The remaining notes are on the crystal's structure and ground state.", "r²SCAN puts the magnetic metals Cr, Fe and Co too low in energy beside many of their compounds, so one that has been made can seem unstable, most of all where that element is among its competing phases.", "r²SCAN can give a metal moments that are too large, or that the real one lacks, and can choose the wrong order."], "caution": "The crystal's structure or ground state is in some doubt; see the notes after the results.", "structure": {"cell": {"a": 6.998, "b": 4.018, "c": 10.277}, "sites": [["Y", "2a", 0, 0, 0], ["Y", "2b", 0.5, 0, 0.1238], ["Fe", "2a", 0, 0, 0.2767], ["Co", "2b", 0.5, 0, 0.8497], ["Al", "4c", 0.2005, 0, 0.7235], ["Al", "4c", 0.3114, 0, 0.4047]], "relaxed_in": "r²SCAN", "starting_structure": "a calculated one from the Open Quantum Materials Database"}, "values": {"is_altermagnet": false, "largest_spin_moment_within_a_sphere_μB": 2.21}, "ground_state": {"method": "r²SCAN", "program": "dft", "energy_above_hull_meV_per_atom": 86, "magnetic_order": "antiferromagnetic"}, "notes_on_the_results": {"notes": ["In the calculated order, spins are parallel out to 5.52 Å, and opposed in all of the Fe–Fe pairs at 7.00 Å and in none at 7.92 Å. The real crystal's pattern can be another.", "It isn't an altermagnet, since a translation takes one spin's atoms to the other's, which makes the two spins' bands the same at every k-point. None of the orders that were searched is one.", "The remaining notes are on the crystal's structure and ground state.", "Against the structure on which the magnetic orders were first compared, the lowest one's relaxation strains the crystal by up to 1.2% and shifts atoms by up to 0.05 Å."]}}